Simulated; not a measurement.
{"formula": "Sr3Ta2MoO9", "space_group": "P-3m1", "property": "magnetic ground state among collinear orders", "method": {"name": "r²SCAN+U (U = 2.7 eV on Mo)", "program": "dft", "known_error": "On oxides and halides with a U in our tests, it told rightly whether a magnet has a net moment or is an antiferromagnet in 158 of 184, missed measured ordered moments by 0.3 μB on average, and gave an order to 10 of 11 that really have none. Its competing phases and elements may have used one too. Put on one zero, their energies agreed within 0.13 meV per atom in nine of ten, but about one magnetic run in fifty ended in another state."}, "notes": ["The moments are spins alone, and a site's is that within a sphere whose radius is about 0.4 of its atom's shortest bond. That holds only a third to three quarters of a 4d or 5d ion's spin.", "The values with spin–orbit coupling rest on a further run, with no atom moved and the spins started along c. All the others leave it out."], "caution": "Some of these results are doubtful; see the notes after them.", "values": {"magnetic_order": "ferromagnetic", "kind_of_order_is_decided_in_this_method": true, "net_moment_μB_per_formula_unit": 2.0, "magnetisation_T": 0.12, "site_moments_μB": {"Ta": -0.12, "Mo": 1.5}, "spin_polarisation_at_fermi_level_percent": -100, "whole_band_gap_of_the_insulating_spin_eV": 2.23, "with_spin_orbit": {"sizes_of_spin_moments_μB": {"Mo": 1.51}, "net_spin_moment_μB_per_formula_unit": 2.02}, "without_it_on_the_same_k_points": {"sizes_of_spin_moments_μB": {"Mo": 1.51}, "net_spin_moment_μB_per_formula_unit": 2.0}, "list_of_orders": [{"order": "parallel spins", "energy_meV_per_magnetic_atom": 0}, {"order": "spins opposed in none of the Mo–Mo pairs at 5.71 Å and half at 7.02 Å", "energy_meV_per_magnetic_atom": 55}, {"order": "spins opposed in none of the Mo–Mo pairs at 5.71 Å and all at 7.02 Å", "energy_meV_per_magnetic_atom": 122}, {"order": "spins opposed in 2/3 of the Mo–Mo pairs at 5.71 Å and all at 7.02 Å", "energy_meV_per_magnetic_atom": 178}]}, "structure": {"cell": {"a": 5.712, "c": 7.02}, "sites": [["Sr", "1a", 0, 0, 0], ["Sr", "2d", "1/3", "2/3", 0.3404], ["Ta", "2d", "1/3", "2/3", 0.8318], ["Mo", "1b", 0, 0, 0.5], ["O", "3e", 0.5, 0, 0], ["O", "6i", 0.1702, 0.8298, 0.6741]], "relaxed_in": "r²SCAN+U (U = 2.7 eV on Mo)", "starting_structure": "a calculated one from the Alexandria database"}, "ground_state": {"method": "r²SCAN+U", "program": "dft", "energy_above_hull_meV_per_atom": 84}, "notes_on_the_results": {"notes": ["By their coarse meshes of k-points, the list's energies can be several meV off.", "The polarisation is averaged over about 0.1 eV, and is negative since it favours the minority spin.", "The lowest calculated mixture of competing phases rests on the fitted energy of Mo, with which that metal's compounds are usually off by 0.1 eV for each of its atoms, and seldom by over 0.3. Alloys and other metal-rich compounds of Mo are left out in r²SCAN+U, and one of them might lower the mixture.", "This is the lowest state found from six collinear starts. The list's distances and energies, per Mo, are from rougher runs with fewer k-points, on the structure relaxed from parallel spins. With the two compared states relaxed and with the full k-points, the best other state of short period lies 98 meV per Mo higher. An order that turns over less often, as with two layers up and two down, lies closer to parallel spins, at +58 meV per Mo with the full k-points, but isn't counted as the best other state. The list leaves out further states, from +198 up.", "The Mo ions lie on a symmetry axis and, by a rough count from the net moment, may have their d level partly filled, and no run started from a Jahn–Teller distortion that alternates from ion to ion. So r²SCAN+U could have missed a gap that needs such a distortion, or an order of the orbitals or charges.", "The electrons with a U may settle in several states, and this is the lowest that a search found in this cell.", "The ground state's Fermi level lies about 0.9 eV above a gap of about 1.1 eV, with 1 electron between them for every 15 atoms. It is a half-metal, with its gap in the majority spin.", "The crystal comes out as a metal with its U, which suits insulators: a U favours moments, and an order of charges or orbitals that would open a gap can be missed."]}}